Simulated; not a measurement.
{"formula": "CaCoN3", "space_group": "C2/m", "property": "a calculation that gave no result", "of": {"calculation": "the phonons' Boltzmann equation", "settings": {"functional": "r2SCAN", "temperature": 300, "grain": 100}}, "method": {"name": "the phonons' Boltzmann equation, for the crystal as relaxed in r²SCAN", "program": "dft"}, "notes": ["The remaining notes are on the crystal's structure and ground state.", "r²SCAN can choose the wrong magnetic order, or give one to a crystal that really has none."], "caution": "Some of these results are doubtful; see the notes after them.", "structure": {"cell": {"a": 11.216, "b": 3.69, "c": 7.451, "beta": 107.27}, "sites": [["Ca", "4i", 0.1752, 0, 0.3034], ["Co", "4i", 0.4557, 0, 0.3474], ["N", "4i", 0.3524, 0, 0.9481], ["N", "4i", 0.3769, 0, 0.5298], ["N", "4i", 0.3906, 0, 0.1108]], "relaxed_in": "r²SCAN", "starting_structure": "a calculated one from the Open Quantum Materials Database"}, "ground_state": {"method": "r²SCAN", "program": "dft", "energy_above_hull_meV_per_atom": 29, "magnetic_order": "antiferromagnetic"}, "notes_on_the_results": {"notes": ["Those differ slightly, which adds to the error of any difference between the runs, and can by itself fail a check.", "The conductivity isn't settled, since in 5 of the 35 pairs of displaced supercells the electrons settled with other magnetic moments than the crystal's at rest.", "The remaining notes are on the crystal's structure and ground state.", "Without a U, the gap in r²SCAN of a compound with moments on an open d shell can be several times too narrow."]}, "run_times": {"this_calculation": ["Drawing of randomly displaced supercells: 2 s on 4 vCPUs (Intel Xeon).", "r²SCAN single point, 72 runs (spin-polarised): from 57 s (60 atoms, 24 k-points) to 4.8 min (100 atoms, 36 k-points) on 16 vCPUs (AMD EPYC), summing to 2.6 h.", "r²SCAN single point, 2 runs (18 k-points, spin-polarised): 14 min (80 atoms) and 20 min (100 atoms) on 16 vCPUs (AMD EPYC).", "Together these used 51 vCPU-hours."]}}